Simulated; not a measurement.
{"formula": "LaPt3Al2", "space_group": "P6/mmm", "property": "orbital make-up of the electronic states", "method": {"name": "r²SCAN, with Löwdin's projections of the states", "program": "our DFT code", "known_error": "In our tests on 61 crystals, our DFT code and VASP agreed within 0.05 eV on a centre and 1 point on a share nine times in ten, but another choice of orbitals often changes a share by 10 to 60% of itself, and typically moves a centre by 0.1 eV, or by 0.3 for an early metal's d and 0.7 for a metal's p."}, "notes": ["Our DFT code projects the states on free atoms' orbitals, made orthogonal by Löwdin's method, and our own script averages over energy, so counts and shares are approximate.", "A shell's centre is the mean energy of the middle 80% of its filled states, over all its element's atoms, and its marks are the means around their 10% and 90% points. Its count includes its share of the bonds, so a formally empty shell has one too.", "Energies are from the Fermi level, and states are counted down to −12 eV, or −17 for La 5d and Al 3p. A shell may have gaps between its marks, so its centre is a mean and needn't be a level. Weight in a distant band can pull a mark far out, and the centre too.", "Densities of states are of both spins, and are converged to about 5%, except beside narrow peaks and in dips. Those at the Fermi level are averaged over about 0.1 eV, so beside a steep edge they take in its tail.", "The rest of the states lies in shells that aren't named, such as most elements' outer s, or in no orbital, as between the atoms. Most metals' empty p shells aren't projected on, so their neighbours' counts and shares take in part of that weight.", "The d shell of La is wide enough to take in part of the neighbours' states, so its weight in the filled states and at the Fermi level can be too high.", "The f shell of La is empty in the free atom, so its count is mixed in from other states, and its weight in the filled states and at the Fermi level depends much on the projection.", "These states are calculated without spin–orbit coupling, which would split Pt 5d."], "values": {"filled_shells": {"La 5d": {"electrons_per_atom": 2.1, "centre_eV": -3.14, "lower_mark_eV": -7.0, "upper_mark_eV": -0.5}, "La 4f": {"electrons_per_atom": 0.2, "centre_eV": -2.39, "lower_mark_eV": -5.3, "upper_mark_eV": -0.3}, "Pt 5d": {"electrons_per_atom": 9.0, "centre_eV": -4.07, "lower_mark_eV": -6.2, "upper_mark_eV": -2.3}, "Al 3p": {"electrons_per_atom": 2.1, "centre_eV": -4.06, "lower_mark_eV": -7.5, "upper_mark_eV": -0.8}}, "states_at_the_fermi_level_per_eV_per_atom": 0.31, "mean_states_per_eV_per_atom_in_ranges_from_the_fermi_level": {"−1.5 to 0 eV": 0.37, "−0.3 to 0 eV": 0.32, "0 to 0.3 eV": 0.34, "0 to 1.5 eV": 0.58}, "shares_at_the_fermi_level_percent": {"Pt 5d": 27, "Al 3p": 27, "La 5d": 22, "La 4f": 4, "the rest": 20}, "states_at_the_fermi_level_per_eV_per_atom_of_its_element": {"La 5d": 0.41, "La 4f": 0.073, "Pt 5d": 0.17, "Al 3p": 0.25}}, "structure": {"cell": {"a": 5.642, "c": 3.949}, "sites": [["La", "1a", 0, 0, 0], ["Pt", "3g", 0.5, 0, 0.5], ["Al", "2c", "1/3", "2/3", 0]], "relaxed_in": "r²SCAN", "starting_structure": "a calculated one from the Materials Project"}, "ground_state": {"method": "r²SCAN", "program": "our DFT code", "energy_above_hull_meV_per_atom": 0, "magnetic_order": "none"}, "notes_on_the_results": {"notes": ["Within 1.5 eV of the Fermi level the density of states, per eV and atom and averaged over about 0.1 eV, is highest (1.23) at +0.85 eV. It stays above half of that from +0.58 to +1.08 eV. Within 1.5 eV of the Fermi level it is lowest (0.31) at the Fermi level."]}, "run_times": {"this_property": ["Our DFT code, r²SCAN single point with density of states (6 atoms, 441 k-points, 3,332-point k-mesh for the density of states): 24 s on 4 vCPUs (AMD EPYC)."]}}